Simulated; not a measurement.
{"material": "amorphous Sb₃₂Se₆₈", "family": "selector and phase-change alloys", "design": {"base": "Se", "second": "Sb", "second_percent": 32, "third": null, "third_percent": 0, "fourth": null, "fourth_percent": 0}, "nominal_atomic_percent": {"Sb": 32.0, "Se": 68.0}, "method": "One cell of this glass, which learned potentials quenched from the melt and DFT then relaxed. One cell's values scatter about the glass's. The melts were cooled under a load, which was chosen to bring six trial glasses near their measured densities. So fast a quench leaves more disorder than a real glass has, and the composition may really crystallise or unmix. VASP then calculated the cells in r²SCAN+rVV10 at one k-point, without spin. A cell counts as relaxed if no force is over 0.15 eV/Å. A learned potential proposes how the ions follow a strain or a field, and directions in which it slides are pinned. That can leave one cell's modulus a fifth too high. The moduli are Voigt's averages, an upper bound. Neighbours are counted within 0.4 Å of the sum of their covalent radii but not across four-membered rings, and their means are over the atoms. The mean bond length averages each kind of bond's median. The formation energy is from the elements' crystals and molecules, whose runs had their own cutoff and k-meshes, with no correction. The electrons' responses are plain r²SCAN's. The spectrum is of independent electrons on a finer mesh, with the empty bands raised by HSE06's shift. Tauc's line is fitted where α is 100,000 to 400,000 per cm. The index is at 1550 nm, from that spectrum alone. The index leaves out the defects' absorption, below the Tauc gap or under 0.25 eV in r²SCAN. A nearly gapless cell's index can be a fifth from the others'.", "check_against_measurements": {"summary": "Against measurements on chalcogenide films and glasses, this method's mean error, and its root-mean-square error in a change, were: density 3% low and 4% (32 cases, and 1 with no value); Young's modulus 14% low and 20% (32 cases); index 7% high and 11% (18 cases); dielectric constant κ 4% high and 24% (8 cases, and 2 with no value); Tauc gap 22% low and 29% (27 cases). Over amorphous materials of all sorts, they were 1% high and 2% for 50 bond lengths, and 1% high and 13% for 53 coordination numbers. Between like materials the Tauc gap did no better than predicting no change. There were too few cases to judge dielectric constant κ. No formation energy or thermal conductivity was compared.", "properties": {"density": {"bar": "met", "least_change_taken_as_resolved": "10%"}, "Young's modulus": {"bar": "missed, with an error in a change of 20%, against a bar of 13% and 44% for predicting no change", "least_change_taken_as_resolved": "22%"}, "refractive index": {"bar": "missed, with an error in a change of 11%, against a bar of 3.5% and 22% for predicting no change", "least_change_taken_as_resolved": "13%"}, "mean bond length": {"bar": "missed, with an error in a change of 2.7% among films, against a bar of 2% and 22% for predicting no change", "least_change_taken_as_resolved": "4%"}, "mean coordination number": {"bar": "missed, with an error in a change of 13% (15% among films), against a bar of 10% and 69% for predicting no change", "least_change_taken_as_resolved": "17%"}}, "failed": {"Tauc gap, between like materials": "an error in a change of 29%, against a bar of 9% and 24% for predicting no change"}}, "atoms_in_the_cell": {"Sb": 32, "Se": 68}, "density_g_per_cm3": 5.128, "youngs_modulus_gpa": 21.691, "mean_bond_length_angstrom": 2.595, "formation_energy_ev_per_atom": -0.117, "bulk_modulus_gpa": 17.308, "shear_modulus_gpa": 8.4, "failures": [], "structure_from_the_learned_potential": {"cubic_cell_side_angstrom": 14.233, "positions_angstrom": {"Sb": [[6.747, 6.888, 5.111], [4.296, 12.983, 12.556], [10.574, 2.954, 13.891], [12.295, 1.338, 7.159], [11.327, 13.075, 11.616], [6.382, 0.733, 0.813], [4.886, 10.754, 6.628], [1.896, 10.648, 11.451], [8.126, 1.754, 11.057], [7.423, 12.372, 9.649], [2.656, 9.197, 0.896], [2.05, 6.344, 12.299], [7.399, 3.641, 2.726], [10.818, 8.015, 4.231], [8.991, 6.271, 14.066], [0.806, 5.537, 8.323], [0.375, 13.148, 9.273], [10.923, 8.642, 10.452], [10.072, 12.561, 6.79], [2.694, 3.671, 1.136], [5.691, 8.967, 2.054], [4.329, 0.586, 3.772], [6.939, 0.827, 7.128], [12.858, 0.811, 2.03], [13.644, 6.976, 1.874], [1.962, 1.983, 11.317], [5.472, 4.397, 11.564], [11.835, 4.742, 9.386], [14.122, 10.568, 3.089], [9.969, 4.514, 5.587], [1.397, 2.623, 4.703], [7.841, 6.717, 9.336]], "Se": [[5.265, 10.343, 9.492], [5.165, 6.538, 7.199], [2.212, 0.784, 8.981], [0.773, 8.384, 13.556], [1.209, 0.393, 2.625], [0.207, 8.432, 9.704], [12.697, 6.234, 7.39], [9.308, 0.167, 9.343], [4.097, 4.52, 6.811], [12.146, 9.694, 5.713], [4.176, 3.182, 3.497], [12.281, 12.554, 1.22], [5.066, 12.777, 0.853], [1.443, 10.552, 6.739], [7.395, 3.848, 5.373], [5.757, 6.929, 10.895], [6.896, 0.419, 3.356], [0.622, 3.994, 2.639], [7.467, 12.614, 6.278], [13.104, 12.02, 13.324], [8.719, 5.919, 2.562], [2.435, 1.11, 0.698], [13.687, 13.303, 6.805], [6.967, 9.412, 5.939], [1.989, 12.136, 4.915], [13.046, 1.746, 13.934], [4.211, 6.113, 14.179], [2.533, 8.365, 9.932], [3.015, 8.898, 6.404], [13.011, 2.735, 5.096], [0.781, 4.434, 13.496], [10.854, 9.033, 13.025], [8.369, 8.976, 2.083], [14.073, 3.22, 8.969], [7.029, 3.624, 9.54], [4.301, 1.591, 12.536], [10.97, 11.426, 4.615], [12.218, 9.172, 1.795], [10.041, 3.419, 7.948], [8.581, 9.305, 9.583], [3.589, 11.96, 9.756], [10.613, 2.568, 11.31], [9.597, 6.932, 6.467], [9.677, 6.15, 11.044], [3.948, 11.292, 4.048], [4.036, 10.222, 12.862], [8.887, 0.034, 0.181], [8.855, 10.411, 12.965], [7.8, 3.971, 13.69], [5.764, 0.121, 9.356], [5.949, 7.704, 13.99], [9.929, 2.784, 2.681], [7.056, 12.614, 12.22], [1.505, 11.437, 1.222], [12.561, 6.128, 4.116], [11.493, 5.387, 13.995], [4.43, 0.581, 6.336], [4.776, 6.946, 3.349], [1.642, 13.226, 12.511], [10.286, 0.572, 5.572], [8.748, 11.023, 0.998], [1.286, 8.289, 3.289], [2.0, 5.138, 5.881], [12.99, 0.524, 10.481], [9.802, 0.432, 2.346], [11.875, 11.273, 9.908], [13.772, 6.566, 11.03], [3.101, 4.212, 10.298]]}}, "structure_relaxed_by_dft": {"cubic_cell_side_angstrom": 14.424, "positions_angstrom": {"Sb": [[6.739, 7.111, 5.23], [4.41, 12.969, 12.833], [10.676, 2.866, 14.179], [12.547, 1.558, 7.276], [11.304, 13.413, 11.5], [6.522, 0.682, 0.822], [4.918, 10.893, 6.664], [1.964, 10.449, 11.671], [8.146, 1.686, 11.304], [7.382, 12.462, 9.699], [2.65, 9.067, 0.977], [2.124, 6.295, 12.483], [7.624, 3.659, 2.832], [10.998, 8.214, 4.364], [9.087, 6.18, 14.392], [0.757, 5.568, 8.333], [0.27, 13.34, 9.457], [11.249, 8.932, 10.476], [10.221, 12.843, 6.806], [2.722, 3.626, 1.084], [5.742, 9.222, 1.985], [4.359, 0.814, 3.793], [6.971, 0.883, 7.198], [13.179, 0.816, 2.046], [13.749, 7.046, 1.954], [2.055, 2.202, 11.526], [5.597, 4.432, 11.775], [11.882, 4.674, 9.623], [14.268, 10.803, 2.906], [10.111, 4.698, 5.79], [1.307, 2.882, 4.78], [8.116, 6.774, 9.418]], "Se": [[5.182, 10.554, 9.436], [5.067, 6.644, 7.249], [2.343, 0.52, 9.427], [0.799, 8.367, 13.726], [1.251, 0.261, 2.49], [0.303, 8.44, 9.732], [12.721, 6.223, 7.673], [9.413, 0.045, 9.628], [3.933, 4.673, 6.789], [12.345, 10.014, 5.705], [4.186, 3.383, 3.411], [12.719, 12.689, 1.17], [5.272, 12.883, 0.92], [1.547, 10.903, 6.958], [7.578, 3.972, 5.464], [6.118, 6.944, 11.094], [6.925, 0.593, 3.407], [0.555, 3.911, 2.507], [7.581, 12.883, 6.377], [13.451, 12.208, 13.353], [8.877, 5.976, 2.629], [2.543, 1.052, 0.614], [13.904, 13.746, 6.953], [7.042, 9.469, 6.381], [1.921, 12.436, 5.052], [13.138, 1.69, 14.086], [4.394, 6.051, 0.048], [2.633, 8.458, 10.066], [2.973, 9.132, 6.506], [13.141, 2.891, 5.123], [0.703, 4.39, 13.492], [11.181, 9.297, 13.06], [8.387, 9.157, 2.199], [0.274, 3.086, 8.768], [7.205, 3.635, 9.796], [4.357, 1.677, 12.748], [11.046, 11.672, 4.608], [12.413, 9.316, 1.73], [10.046, 3.516, 8.137], [8.82, 9.357, 9.693], [3.533, 12.131, 10.028], [10.64, 2.476, 11.565], [9.741, 7.163, 6.559], [10.102, 6.221, 11.008], [3.721, 11.538, 4.008], [4.136, 10.281, 13.103], [9.073, 14.399, 0.319], [8.969, 10.274, 13.114], [7.847, 3.948, 13.942], [5.851, 0.103, 9.463], [6.08, 7.67, 14.286], [10.116, 2.705, 2.796], [6.959, 12.63, 12.311], [1.768, 11.456, 1.235], [12.77, 6.339, 4.287], [11.572, 5.32, 14.284], [4.489, 0.793, 6.384], [4.746, 7.454, 3.563], [1.033, 13.265, 12.803], [10.427, 0.719, 5.732], [8.87, 11.07, 0.885], [1.21, 8.39, 3.263], [1.884, 5.381, 5.718], [13.09, 0.629, 10.562], [9.96, 0.334, 2.472], [11.957, 11.543, 9.87], [14.201, 6.467, 11.059], [3.246, 4.335, 10.429]]}}, "run_times": ["melt and quench on a learned NEP in LAMMPS, and an anneal on PET-MAD-S 1.6, 6 runs (100 atoms): 782 to 1,170 s each on 4 vCPUs (AMD EPYC, Intel Xeon).", "r²SCAN+rVV10 relaxation in VASP, 6 runs (100 atoms): 600 to 2,196 s each on 16 vCPUs (AMD EPYC, Intel Xeon).", "r²SCAN response to a field in VASP, with no result, 2 runs: 106 to 113 s each on 16 vCPUs (AMD EPYC).", "r²SCAN+rVV10 elastic constants in VASP, 6 runs (100 atoms): 681 to 1,210 s each on 16 vCPUs (AMD EPYC, Intel Xeon).", "HSE06 levels in VASP, 4 runs (100 atoms): 150 to 297 s each on 16 vCPUs (AMD EPYC, Intel Xeon).", "r²SCAN optical spectrum in VASP, 4 runs (100 atoms): 413 to 516 s each on 16 vCPUs (Intel Xeon).", "r²SCAN response to a field in VASP, 2 runs (100 atoms): 1,570 to 2,006 s each on 16 vCPUs (Intel Xeon).", "r²SCAN+rVV10 force constants in VASP, 2 runs (100 atoms): 392 to 507 s each on 16 vCPUs (Intel Xeon)."]}